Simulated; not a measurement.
{"formula": "InUS4", "space_group": "P2/m", "property": "effective masses", "method": {"name": "r²SCAN+rVV10 without spin–orbit coupling or phonons, as the bare bands' conductivity masses, averaged over each edge's carriers at 300 K", "program": "The DFT code and BoltzTraP2 26.3.1"}, "notes": ["The layers lie in the ab plane.", "A carrier's mass is the harmonic mean over directions.", "The distance to the next band is the least at one k-point, among the states within 0.1 eV of the edge.", "The moments are held in their order, which a real crystal may have lost at 300 K. Another order, even of nearly the same energy, can halve or double a heavy mass.", "Values are capped at 50 mₑ. A heavier mass is only rough, and the interpolation's noise can make it far too light.", "In reality an actinide's 5f bands are much changed by spin–orbit coupling and by correlation, which are left out, so the figures for any edge that is made of them are only a rough guide.", "The remaining notes are on the crystal's structure and ground state.", "A partly filled 5f shell has several states in r²SCAN, and a calculation can end in one that is up to 0.1 eV per atom above the lowest, with another gap and another ranking of the magnetic orders.", "The ground state's moments on uranium are the spins alone, without the orbital moments that spin–orbit coupling brings. The real moments on uranium, and their order, may be quite different, or they may vanish.", "r²SCAN puts the filled 5f levels of uranium too high and the empty ones too low, so the real gap may be much wider than r²SCAN's.", "With spin–orbit coupling a gap in r²SCAN+rVV10 is usually too narrow, so it needn't be nearer the real one than the gap without.", "r²SCAN+rVV10 can choose the wrong magnetic order, or give one to a crystal that really has none."], "caution": "Some of these results are doubtful; see the notes after them.", "values": {"electron_mass_mₑ": 26, "electron_masses_by_direction_mₑ": {"along a": 10, "normal to the ab plane": "over 50", "along b": "over 50"}, "electron_mass_within_layers_mₑ": 19, "electron_density_of_states_mass_mₑ": 18, "effective_density_of_conduction_states_at_300_K_per_cm3": 2e+21, "distance_to_the_next_conduction_band_of_its_spin_eV": 0.03, "hole_mass_mₑ": "over 50", "hole_masses_by_direction_mₑ": {"at 7° from [10−1]": "over 50", "at 12° from [101]": "over 50", "along b": "over 50"}, "hole_mass_within_layers_mₑ": "over 50", "hole_density_of_states_mass_mₑ": 25, "effective_density_of_valence_states_at_300_K_per_cm3": 3.2e+21, "distance_to_the_next_valence_band_of_its_spin_eV": 0.34}, "structure": {"cell": {"a": 6.428, "b": 3.912, "c": 5.927, "beta": 92.59}, "sites": [["In", "1a", 0, 0, 0], ["U", "1e", 0.5, 0.5, 0], ["S", "2m", 0.3418, 0, 0.7491], ["S", "2n", 0.1705, 0.5, 0.2421]], "relaxed_in": "r²SCAN+rVV10", "starting_structure": "a calculated one from the Alexandria database"}, "ground_state": {"method": "r²SCAN+rVV10", "program": "dft", "energy_above_hull_meV_per_atom": 98, "magnetic_order": "antiferromagnetic"}, "notes_on_the_results": {"notes": ["Electrons: 10.0 mₑ along a, 110 normal to the ab plane and 130 along b, with a harmonic mean of 25.8. Within the layers the mass runs from 10.0 mₑ along a to 130 along b, with a harmonic mean of 18.6, or 16.7 with the heavier counted as 50. Their density-of-states mass, with all bands and valleys, is 18.5 mₑ. At the edge's own wavevector, the next band of its spin lies 0.31 eV higher. Among the states within 0.1 eV of the edge, that vertical distance falls to about 0.03 eV.", "Holes: 160 mₑ at 7° from [10−1], 210 at 12° from [101] and 330 along b, with a harmonic mean of 220. Within the layers the mass runs from 180 mₑ along a to 330 along b, with a harmonic mean of 230. Their density-of-states mass, with all bands and valleys, is 25.5 mₑ. At the edge's own wavevector, the next band of its spin lies 0.55 eV lower. Among the states within 0.1 eV of the edge, that vertical distance falls to about 0.34 eV.", "The gap of these bands, 1.17 eV, is well under HSE06's, 2.33, so their edges may be other states than the real ones, or have other shapes.", "The magnetic cell is twice as large as the crystal's primitive cell. That folds the bands, so the next band can be the same one, brought from another wavevector."], "on_the_method": {"known_error": "We have no test on magnets or on bands as narrow as its electrons' and holes', whose masses depend strongly on the functional, and whose real carriers often hop as small polarons."}}, "run_times": {"this_property": ["r²SCAN+rVV10 single point with band energies, 6 runs (12 atoms, 144 k-points, spin-polarised): from 15 s (bands at 2 k-points) to 2.5 min (bands at 320 k-points) on 16 vCPUs (Intel Xeon), summing to 5.2 min.", "BoltzTraP2, band interpolation and Boltzmann transport (12 atoms, 14 bands, 366 irreducible k-points): 12 s on 4 vCPUs (AMD EPYC).", "Together these used 83 vCPU-minutes."]}}